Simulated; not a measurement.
{"formula": "C15H16INO3", "space_group": "P2_1", "property": "band gap", "method": {"name": "HSE06, without phonons or spin–orbit coupling, but for the values that name the coupling", "program": "dft", "known_error": "In our tests on crystals of molecules or rare-gas atoms, HSE06's gap was 2 to 4.6 eV narrower than our G₀W₀'s and 3.8 narrower than one measured band gap, though 0.3 above one edge of absorption."}, "notes": ["The change that spin–orbit coupling makes to the gap is from HSE06 made self-consistent with it.", "Coordinates of k are in the reciprocal axes of the conventional cell."], "caution": "The crystal's structure or ground state is in some doubt; see the notes after the results.", "structure": {"cell": {"a": 7.945, "b": 7.37, "c": 12.353, "beta": 99.56}, "sites": [["C", "2a", 0.0007, 0, 0.197], ["C", "2a", 0.1399, 0.383, 0.8669], ["C", "2a", 0.0949, 0.3694, 0.4498], ["C", "2a", 0.1549, 0.3775, 0.562], ["C", "2a", 0.1438, 0.5019, 0.3809], ["C", "2a", 0.1018, 0.0944, 0.1206], ["C", "2a", 0.2661, 0.515, 0.6052], ["C", "2a", 0.2523, 0.6411, 0.4243], ["C", "2a", 0.3149, 0.6478, 0.5367], ["C", "2a", 0.2521, 0.0145, 0.0812], ["C", "2a", 0.3283, 0.9818, 0.584], ["C", "2a", 0.278, 0.179, 0.1566], ["C", "2a", 0.4032, 0.8834, 0.7603], ["C", "2a", 0.3651, 0.1662, 0.2715], ["C", "2a", 0.4282, 0.8057, 0.5795], ["H", "2a", 0.0544, 0.6036, 0.7559], ["H", "2a", 0.0842, 0.2793, 0.9133], ["H", "2a", 0.0109, 0.2599, 0.4165], ["H", "2a", 0.0214, 0.1754, 0.0588], ["H", "2a", 0.116, 0.2758, 0.6162], ["H", "2a", 0.0844, 0.9181, 0.2565], ["H", "2a", 0.0968, 0.4976, 0.2932], ["H", "2a", 0.2294, 0.4637, 0.9243], ["H", "2a", 0.2126, 0.3122, 0.8122], ["H", "2a", 0.2106, 0.9873, 0.5253], ["H", "2a", 0.3151, 0.5167, 0.6925], ["H", "2a", 0.2892, 0.7457, 0.3709], ["H", "2a", 0.2732, 0.0375, -0.0021], ["H", "2a", 0.3067, 0.3007, 0.1143], ["H", "2a", 0.4066, 0.1007, 0.5758], ["H", "2a", 0.4704, 0.3243, 0.4692], ["O", "2a", 0.2866, 0.9827, 0.6938], ["O", "2a", 0.3282, 0.0616, 0.3402], ["O", "2a", 0.4117, 0.8786, 0.8585], ["N", "2a", 0.5027, 0.7899, 0.6955], ["I", "2a", 0.3528, 0.7546, 0.1288]], "relaxed_in": "r²SCAN+rVV10", "starting_structure": "a measured one from the Crystallography Open Database"}, "values": {"band_gap_eV": 4.98, "gap_type": "indirect, but nearly direct", "valence_top_at": "Γ", "conduction_bottom_at": "zone-boundary point k = (0.5, 0, 0)", "least_direct_gap_eV": 5.0, "least_direct_gap_at": "zone-boundary point k = (0, 0, 0.5)", "band_gap_with_spin_orbit_eV": 4.76, "least_direct_gap_with_spin_orbit_eV": 4.79}, "ground_state": {"method": "r²SCAN+rVV10", "program": "dft", "energy_above_hull_meV_per_atom": 228, "band_gap_eV": 4.08, "band_gap_with_spin_orbit_eV": 3.89, "magnetic_order": "none"}, "notes_on_the_results": {"notes": ["The remaining notes are on the crystal's structure and ground state.", "The crystal's relaxation moved far from the starting structure.", "Its volume ends 7% smaller than in the measured structure from which it began. The calculation leaves out thermal and zero-point expansion."]}, "run_times": {"this_property": ["HSE06 single point with band energies, 2 runs (72 atoms, 8 k-points): 31 s (bands at 3 k-points) and 39 s (bands at 6 k-points) on 32 vCPUs (Intel Xeon).", "HSE06+SOC single point with band energies (72 atoms, 8 k-points, bands at 3 k-points): 4.5 min on 32 vCPUs (Intel Xeon).", "Together these used 3.0 vCPU-hours."]}}